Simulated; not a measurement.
{"material": "amorphous SiO₂/largely crystalline HfO₂ with an oxide layer of 75% Pr and 25% Sc", "family": "dipole layers between amorphous silica and largely crystalline hafnia", "design": {"dopant": "Pr", "codopant": "Sc", "share": 25}, "added_cations_1e14_per_cm2": {"Pr": 5.44, "Sc": 1.81}, "method": "Learned potentials made this structure. NEP89 quenched the two films, and PET-MAD relaxed them, and then, with every mass set to 25 u, melted the middle of the stack at 5000 K, held it at 3200 K for 4.5 ps, cooled it to 1400 K in 9 ps and then to 100 K, and relaxed it. r²SCAN in our DFT code at 500 eV (PAW, Γ point, dipole correction) then relaxed it for up to 12 steps, towards 0.12 eV/Å. Atoms tagged 0 stayed where the potentials put them, and those tagged 2 moved as one body. The undoped stacks' and crystalline oxides' values were calculated beforehand in our DFT code, with the same PAW files. A threshold shift is the vacuum step of a blank, which is the same stack with a layer of HfO₂, less this stack's. The learned potential is poor for open 4f shells, so it melted La in place of Pr, and only the DFT relaxation tells the two apart. There Pr is trivalent, with its 4f electrons held in the core, so their levels are left out of the gap.", "check_against_measurements": "This method missed its check: for six elements, differences between mean shifts were 0.32 V off, where 0.25 was allowed and predicting no change gives 0.44. That supports a large change's direction, and not its size. The other quantities are unchecked. No measured shift was compared for Pr. Measured with Sc alone, in other stacks: −0.05 V for a whole film of its oxide, with fixed charge taken out (Adachi et al., ECS Transactions 11(4), 157, 2007).", "limits": "There is no silicon channel, gate metal or fixed charge, and the layer was put at the interface by hand. The potentials have no explicit long-range electrostatics. PET-MAD's energies favour large dipoles more than r²SCAN's do, so it probably exaggerates differences between layers. The slab's free faces can set its gap. The melt's height is fixed by an assumed volume for each oxide, which the added thickness mostly repeats.", "note": "This is one small glass. Its step scatters from glass to glass by 0.6 to 1.2 V, depending on the layer, so only the mean of many is a prediction. A state's shares are as our DFT code divides it among the atoms, and another division would give other shares.", "caution": "Some of these results are doubtful; see the notes after them.", "zero_of_the_shifts": "The blank only adds HfO₂ to HfO₂, which should shift nothing, yet its vacuum step lies 0.26 ± 0.05 V from that of the stack with no layer, for an unknown cause. So the zero of these shifts is unsure by about that much, and those from the blank were mostly more negative than the measured ones.", "threshold_shift_of_all_cells_V": {"mean": -0.651, "standard_error": 0.072, "cells": 128, "mean_from_the_stack_with_no_layer": -0.387}, "r2SCAN": {"vacuum_step_hafnia_less_silica_eV": -0.134, "slab_gap_eV": 4.139, "highest_filled_state_shares": {"O": 0.94, "Si": 0.01, "Hf": 0.04, "Pr": 0.01, "Sc": 0.0}, "lowest_empty_state_shares": {"O": 0.67, "Si": 0.27, "Hf": 0.02, "Pr": 0.02, "Sc": 0.01}, "threshold_shift_V": -1.416, "largest_force_left_eV_per_angstrom": 0.22, "dopants": {"Pr": {"effective_coordination_number": 6.05, "oxygen_bond_angstrom": 2.424, "share_of_its_oxygens_on_Si": 0.31, "share_of_its_oxygens_on_Hf": 0.73}, "Sc": {"effective_coordination_number": 4.73, "oxygen_bond_angstrom": 2.051, "share_of_its_oxygens_on_Si": 0.1, "share_of_its_oxygens_on_Hf": 0.7}}, "Si_O_Si_bridges": 43, "oxygens_on_one_Si": 10, "O_O_bonds": 0}, "structure_from_the_learned_potentials": {"cell_angstrom": [10.5, 10.5, 29.0], "elements": "O O Si O O O O O O O Si O O O Si Si O O Si Si O O Si Si O O Si O Si Si O Si Si Si Si Si O Si Si O Si O Si O O O O O Si O O O O O O Si O O O O O O O Si O O Si O O O O O Hf O O Hf O O O O O Hf Hf Hf O Hf O O O O Hf O O O Hf O O Hf Hf O O O O O O O Hf O O O Hf Hf Hf O O O O O O O O Hf O O O Hf Hf Hf O Hf O Hf O O Hf O O O O Hf Hf Hf O O O O Pr O Pr O Pr Pr O Pr O Pr Sc O O Sc O O O O", "tags": "01011101001011010000100101111100011100000000010100001111011111011111100021121221221111222221221111221121121221112112212122112112122221121122122111111111111111111111", "positions_angstrom": [[8.918, 8.432, 8.348], [3.507, 0.678, 12.257], [9.775, 1.052, 7.115], [8.103, 10.158, 10.117], [6.781, 7.171, 11.848], [5.745, 0.27, 11.059], [4.837, 8.443, 7.946], [9.329, 8.0, 10.9], [6.283, 1.078, 8.562], [0.777, 1.049, 6.527], [0.7, 8.393, 14.328], [5.702, 6.305, 5.518], [0.4, 9.745, 9.982], [5.067, 6.498, 9.966], [7.134, 6.383, 6.39], [7.606, 7.22, 13.262], [3.78, 4.45, 5.263], [2.109, 9.531, 5.402], [1.842, 8.138, 6.244], [5.511, 2.351, 7.916], [0.418, 7.276, 15.385], [2.535, 3.349, 7.217], [4.111, 5.93, 5.914], [8.111, 3.68, 10.409], [6.579, 3.515, 7.694], [10.454, 4.908, 18.04], [0.618, 0.884, 9.834], [2.715, 6.006, 11.763], [5.286, 5.675, 14.06], [9.342, 9.139, 9.766], [4.159, 5.885, 7.538], [8.142, 3.76, 7.416], [2.794, 3.078, 8.786], [0.019, 2.82, 12.166], [1.714, 4.992, 11.052], [10.14, 6.986, 11.833], [8.94, 2.442, 6.815], [2.239, 0.499, 6.1], [9.228, 8.556, 6.758], [8.087, 7.658, 5.988], [5.133, 6.892, 8.381], [8.111, 5.044, 6.391], [3.501, 2.99, 5.952], [4.367, 2.756, 8.985], [4.866, 2.257, 6.442], [0.197, 1.449, 11.292], [2.849, 6.98, 5.595], [6.986, 4.776, 10.728], [3.508, 9.333, 8.276], [3.264, 0.193, 7.382], [6.653, 6.576, 7.932], [2.259, 8.384, 7.813], [5.148, 5.27, 12.469], [0.325, 5.864, 10.895], [1.342, 3.741, 12.022], [4.22, 10.16, 11.239], [0.204, 7.961, 6.3], [2.297, 4.357, 9.666], [7.47, 2.194, 10.526], [4.797, 2.428, 17.012], [4.238, 8.688, 11.9], [7.585, 8.668, 13.919], [8.663, 4.085, 8.927], [6.921, 0.759, 10.035], [3.529, 9.881, 9.786], [9.263, 3.652, 11.551], [5.976, 5.928, 11.204], [1.888, 1.77, 9.319], [1.869, 4.838, 15.774], [9.102, 10.183, 6.506], [2.8, 1.732, 5.17], [9.939, 0.973, 8.734], [10.309, 7.967, 23.404], [5.049, 10.398, 20.22], [8.513, 10.292, 19.919], [6.809, 2.72, 23.406], [1.604, 5.127, 20.214], [1.562, 4.013, 23.778], [3.309, 1.244, 22.016], [5.064, 5.176, 20.217], [10.308, 9.219, 21.82], [3.309, 2.718, 23.404], [3.097, 7.554, 12.932], [10.229, 8.831, 19.598], [10.388, 10.189, 17.981], [8.518, 6.187, 18.228], [8.559, 1.574, 23.83], [3.309, 6.495, 22.018], [6.81, 6.494, 22.018], [8.558, 9.263, 23.778], [8.56, 5.382, 22.305], [8.468, 5.246, 16.423], [10.31, 6.497, 22.014], [1.558, 1.572, 23.828], [1.357, 1.041, 18.403], [1.609, 7.983, 19.524], [0.011, 9.838, 14.266], [0.024, 3.83, 19.666], [3.309, 7.968, 23.405], [5.059, 1.572, 23.83], [3.297, 0.157, 18.232], [1.504, 10.451, 20.152], [10.309, 1.246, 22.018], [8.073, 10.136, 16.23], [8.472, 7.672, 19.987], [5.06, 6.822, 23.83], [3.309, 4.066, 19.734], [6.808, 9.218, 21.822], [10.308, 3.969, 21.824], [5.07, 7.857, 19.986], [6.839, 8.863, 19.71], [8.54, 0.746, 17.882], [6.81, 7.967, 23.405], [4.939, 4.584, 15.171], [7.111, 2.206, 18.534], [5.055, 4.013, 23.779], [8.556, 4.014, 23.78], [6.487, 10.19, 18.102], [6.809, 1.245, 22.018], [8.851, 2.115, 16.282], [8.562, 6.822, 23.83], [5.059, 0.132, 22.305], [8.571, 4.769, 19.968], [4.864, 2.662, 19.83], [3.309, 3.968, 21.82], [5.108, 1.123, 18.54], [6.636, 3.775, 19.744], [1.558, 0.133, 22.303], [6.566, 4.953, 18.179], [5.059, 5.383, 22.306], [5.058, 9.262, 23.778], [8.558, 0.133, 22.305], [6.809, 3.967, 21.822], [6.83, 7.505, 17.95], [3.347, 9.019, 19.596], [1.557, 9.263, 23.776], [9.067, 6.513, 12.958], [10.009, 2.101, 18.791], [3.309, 9.217, 21.821], [10.309, 2.718, 23.406], [3.3, 3.517, 16.116], [1.558, 5.383, 22.306], [1.558, 6.822, 23.83], [2.31, 8.827, 14.318], [4.914, 10.458, 14.827], [0.816, 7.723, 12.741], [8.511, 0.598, 14.284], [10.387, 2.361, 13.703], [10.284, 4.022, 15.752], [1.881, 2.719, 19.396], [1.628, 6.717, 17.39], [6.115, 8.885, 15.939], [6.792, 2.185, 14.119], [2.018, 0.763, 14.376], [3.475, 2.498, 14.39], [6.868, 3.493, 16.205], [5.031, 1.46, 13.655], [9.974, 7.529, 18.024], [3.554, 4.926, 17.931], [5.079, 6.472, 18.515], [3.737, 7.858, 17.823], [1.792, 2.028, 16.524], [4.356, 6.974, 14.328], [6.832, 6.166, 14.282]]}, "structure_after_r2SCAN": {"cell_angstrom": [10.5, 10.5, 29.0], "elements": "O O Si O O O O O O O Si O O O Si Si O O Si Si O O Si Si O O Si O Si Si O Si Si Si Si Si O Si Si O Si O Si O O O O O Si O O O O O O Si O O O O O O O Si O O Si O O O O O Hf O O Hf O O O O O Hf Hf Hf O Hf O O O O Hf O O O Hf O O Hf Hf O O O O O O O Hf O O O Hf Hf Hf O O O O O O O O Hf O O O Hf Hf Hf O Hf O Hf O O Hf O O O O Hf Hf Hf O O O O Pr O Pr O Pr Pr O Pr O Pr Sc O O Sc O O O O", "tags": "01011101001011010000100101111100011100000000010100001111011111011111100021121221221111222221221111221121121221112112212122112112122221121122122111111111111111111111", "positions_angstrom": [[8.918, 8.432, 8.348], [3.483, 0.508, 12.286], [9.775, 1.052, 7.115], [8.097, 10.148, 10.097], [6.964, 7.167, 11.668], [5.728, 0.26, 11.062], [4.837, 8.443, 7.946], [9.42, 8.045, 10.874], [6.283, 1.078, 8.562], [0.777, 1.049, 6.527], [0.82, 8.391, 14.247], [5.702, 6.305, 5.518], [0.436, 9.772, 9.949], [5.056, 6.522, 9.954], [7.134, 6.383, 6.39], [7.797, 7.294, 13.072], [3.78, 4.45, 5.263], [2.109, 9.531, 5.402], [1.842, 8.138, 6.244], [5.511, 2.351, 7.916], [0.28, 7.31, 15.232], [2.535, 3.349, 7.217], [4.111, 5.93, 5.914], [8.076, 3.681, 10.392], [6.579, 3.515, 7.694], [10.541, 4.831, 17.821], [0.614, 0.912, 9.843], [2.79, 5.876, 11.825], [5.505, 5.772, 14.06], [9.372, 9.173, 9.745], [4.159, 5.885, 7.538], [8.142, 3.76, 7.416], [2.794, 3.078, 8.786], [-0.037, 2.871, 12.106], [1.764, 4.973, 11.02], [10.299, 7.034, 11.747], [8.94, 2.442, 6.815], [2.239, 0.499, 6.1], [9.228, 8.556, 6.758], [8.087, 7.658, 5.988], [5.133, 6.892, 8.381], [8.111, 5.044, 6.391], [3.501, 2.99, 5.952], [4.367, 2.756, 8.985], [4.866, 2.257, 6.442], [0.077, 1.488, 11.245], [2.849, 6.98, 5.595], [6.872, 4.702, 10.655], [3.508, 9.333, 8.276], [3.264, 0.193, 7.382], [6.653, 6.576, 7.932], [2.259, 8.384, 7.813], [5.225, 5.45, 12.474], [0.457, 5.933, 10.774], [1.321, 3.716, 11.928], [4.22, 10.054, 11.249], [0.204, 7.961, 6.3], [2.343, 4.386, 9.619], [7.482, 2.174, 10.529], [4.815, 2.326, 16.773], [4.321, 8.56, 11.856], [7.779, 8.785, 13.626], [8.663, 4.085, 8.927], [6.915, 0.749, 10.037], [3.528, 9.848, 9.788], [9.244, 3.761, 11.489], [6.025, 5.971, 11.144], [1.887, 1.788, 9.33], [1.982, 4.858, 15.424], [9.102, 10.183, 6.506], [2.8, 1.732, 5.17], [9.939, 0.973, 8.734], [10.328, 7.836, 23.144], [5.042, 10.278, 19.936], [8.529, 10.16, 19.682], [6.827, 2.588, 23.146], [1.634, 5.029, 19.967], [1.58, 3.882, 23.518], [3.328, 1.113, 21.757], [5.073, 5.058, 19.952], [10.326, 9.088, 21.56], [3.328, 2.587, 23.144], [3.25, 7.406, 12.964], [10.224, 8.669, 19.355], [10.455, 10.08, 17.795], [8.538, 6.018, 17.943], [8.578, 1.443, 23.571], [3.328, 6.364, 21.759], [6.829, 6.363, 21.758], [8.576, 9.132, 23.518], [8.578, 5.251, 22.046], [8.529, 4.999, 16.189], [10.328, 6.366, 21.755], [1.576, 1.441, 23.569], [1.382, 0.966, 18.252], [1.609, 7.87, 19.28], [0.397, 9.94, 14.187], [0.055, 3.74, 19.445], [3.328, 7.837, 23.146], [5.077, 1.441, 23.57], [3.288, 0.042, 17.876], [1.602, 10.338, 19.915], [10.327, 1.114, 21.758], [8.245, 9.961, 16.054], [8.449, 7.538, 19.736], [5.078, 6.691, 23.57], [3.323, 3.953, 19.494], [6.827, 9.087, 21.562], [10.327, 3.838, 21.564], [5.085, 7.729, 19.712], [6.84, 8.731, 19.453], [8.603, 0.611, 17.696], [6.829, 7.836, 23.145], [5.168, 4.591, 15.065], [7.129, 2.071, 18.286], [5.073, 3.882, 23.519], [8.574, 3.883, 23.52], [6.504, 10.062, 17.823], [6.828, 1.114, 21.759], [8.937, 1.941, 16.106], [8.58, 6.691, 23.571], [5.078, 0.001, 22.046], [8.588, 4.639, 19.693], [4.869, 2.542, 19.545], [3.327, 3.837, 21.56], [5.12, 1.003, 18.263], [6.636, 3.655, 19.487], [1.576, 0.001, 22.043], [6.577, 4.821, 17.923], [5.077, 5.251, 22.046], [5.077, 9.131, 23.519], [8.576, 0.002, 22.045], [6.827, 3.836, 21.562], [6.84, 7.372, 17.648], [3.352, 8.894, 19.319], [1.576, 9.132, 23.516], [9.225, 6.525, 12.844], [10.036, 2.012, 18.564], [3.328, 9.086, 21.561], [10.328, 2.587, 23.146], [3.412, 3.566, 15.867], [1.577, 5.252, 22.046], [1.576, 6.691, 23.571], [2.464, 8.519, 14.45], [4.895, 10.396, 14.72], [0.983, 7.779, 12.635], [8.788, 0.549, 14.152], [10.222, 2.486, 13.627], [10.44, 3.777, 15.654], [1.877, 2.595, 19.293], [1.616, 6.639, 17.113], [6.328, 8.773, 15.711], [6.915, 2.002, 13.944], [2.609, 0.43, 14.792], [3.672, 2.433, 14.216], [6.952, 3.257, 16.031], [5.162, 1.376, 13.435], [9.96, 7.401, 17.794], [3.547, 4.826, 17.682], [5.079, 6.352, 18.227], [3.713, 7.743, 17.588], [1.869, 2.11, 16.412], [4.575, 7.044, 14.412], [7.019, 6.357, 14.197]]}, "notes_on_the_results": {"known_limit": "Where our DFT code holds a lanthanide's 4f shell in the core, it uses pslibrary's PAW files with an added f projector. That projector was set by agreement with VASP, so a repeat in VASP isn't wholly independent. "}, "run_times": ["melt and quench of 2 cells with the learned potential PET-MAD, 64 runs (164 atoms): 2,229 to 6,141 s each on 4 vCPUs (AMD EPYC, Intel Xeon).", "r²SCAN relaxation in our DFT code, 128 runs (164 atoms): 141 to 1,591 s each on 16 vCPUs (AMD EPYC, Intel Xeon).", "HSE06 single point in our DFT code, 4 runs (164 atoms): 401 to 1,098 s each on 16 vCPUs (AMD EPYC, Intel Xeon)."]}